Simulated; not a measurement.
{"subject": "Diffusion of Hf along the coincidence interface of Mo(001) with TiN(001)", "series": ["Solutes and the host's own atoms diffusing along the coincidence interface of Mo(001) with TiN(001), in which the moving element changes", "Diffusion of Hf along interfaces of Mo (bcc), in which the liner or cap changes"], "method": "Plane-wave PAW r²SCAN, at a cutoff of 510 eV, with no spin–orbit coupling, zero-point energy, tunnelling or entropy. The periodic cell has 146 sites and one defect, 8.9 Å from its images. Its size is fixed, as are the atoms at its second interface, 15.0 Å away through the Mo and 8.6 Å on the other side. The perfect crystal's cell has 128 sites, and meshes that are about as dense. A learned potential proposed the defect's forms and the hops between them, some of several atoms at once, from 4.5 Å into the Mo, where heights are negative, to 1.0 Å beyond the interface. The guest wasn't tried on the sites of the TiN or inside that, where it may lie lower. An optimiser of ours then relaxed on r²SCAN's forces the forms that might be lowest, and the forms and saddles of the lowest routes, aiming at 0.03 eV/Å, on 5 k-points and with a Gaussian smearing of 0.25 eV. Those runs had no spin. It passed by those of the host's hops that the potential, corrected by the case's DFT results, put about 0.3 eV or more under their route's top. Hops in which atoms pass from site to site in a ring round the cell were left out. Each relaxed hop was traced from end to end, in steps that move no atom by more than about 1 Å, so a short one may have no points but its ends and its top. No frequencies were calculated. Each energy is a single point on 33 k-points, with a search for lower electronic states, extrapolated from a smearing of 0.15 eV. There the program solves a few k-points and interpolates to the rest, and the search's trials take a coarser mesh. The other methods are such single points on r²SCAN's deciding structures, on 33 k-points, scaled to their own volume of Mo: PBEsol (480 eV, lengths × 0.9932) and RPBE (480 eV, lengths × 1.008). Lengths, charges and moments are r²SCAN's. A route is a chain of hops that carries Hf on without end, at least partly along the named direction, and its migration barrier is its highest point over that defect's lowest form. A guest and its vacancy or extra atom travel together, within about half the cell's width, so routes on which they part are left out. Each activation energy counts from the lowest state in its own cell, so where the interface binds the mover it can have a higher one than the crystal and still carry more. An activation energy adds the cost of forming that defect from the lowest state of Hf in the same cell, with the host's atoms taken from or given to the perfect crystal.", "known_errors": "In random cases without a gap, a second search, twice as hard and on another potential, changed the easiest direction's value by 0.03 eV on average (2% of the mean value), and by over 0.1 eV in 4 of 32, and the other direction's by 0.02 eV on average (1% of the mean value), and by over 0.1 eV in 3 of 32. In tests, mostly of metals' grain boundaries, a new search in a cell of about twice the area changed the easiest direction's value by 0.15 eV on average (8% of the mean value), and by over 0.1 eV in 7 of 12, and the other direction's by 0.13 eV on average (6% of the mean value), and by over 0.1 eV in 3 of 11. One ordered boundary or interface at 0 K isn't a real one, which is more disordered and has many routes.", "lab_check": "This sort missed its lab check, of activation energies along wires' interfaces. Differences between liners or caps were off by 0.39 eV, or 128% of their measured size. Real liners and caps are often amorphous, and ours are crystals.", "clean_interface": {"method": "r²SCAN", "surface_cells_of_wire_and_partner": [8, 9], "angle_between_their_shortest_lattice_vectors_deg": 45.0, "wire_strain_percent": 0, "partner_principal_strains_percent": [-0.7, -0.7], "wire_thickness_A": 15.0, "partner_thickness_A": 8.7, "wire_atoms_in_a_full_layer": 8, "wire_atoms_added_at_the_interface": 2, "wires_outer_layers": [{"atoms": 10, "spacing_from_the_partners_first_layer_A": 2.23}], "pairs_across_the_interface": {"Mo-N": {"shortest_A": 2.03, "within_2.7_A": {"pairs_per_nm2": 11.3, "mean_A": 2.19}}, "Mo-Ti": {"shortest_A": 2.56, "within_3.77_A": {"pairs_per_nm2": 46.6, "mean_A": 3.04}}}, "work_of_separation_J_m2": 2.38, "parted_face": "The faces keep the interface's own arrangement or number of atoms, so they aren't both perfect.", "work_of_adhesion_against_a_perfect_face_J_m2": 2.26, "work_of_parting_one_layer_within_the_wire_J_m2": 4.89, "found_by": "learned potentials' searches over translations and the number of the wire's atoms, with the lowest forms relaxed in r²SCAN. The orientation and termination were chosen, and the interface was kept sharp."}, "in_the_perfect_crystal": [{"defect": "Hf on a site", "searched": {"PET-MAD": {"starts": 5, "forms": 1}, "r²SCAN": {"forms": 1}}, "forms": [{"form": "A", "Hf": {"neighbours_A": {"Mo": [2.78, 2.78, 2.78, 2.78, 2.78, 2.78, 2.78, 2.78, 3.16, 3.16, 3.16, 3.16, 3.16, 3.16]}, "next_atom_beyond_those_A": 4.46, "Voronoi_volume_A3": 16.3, "from_the_nearest_Mo_site_A": 0.0, "Bader_charge_e": 1.18}, "over_the_lowest_form_eV": {"r²SCAN": 0.0}}], "lowest_form_over_the_lowest_state_of_Hf_here_eV": {"r²SCAN": 0.0, "PBEsol": 0.0, "RPBE": 0.0}}, {"defect": "Hf in place of Mo, with one Mo vacancy", "searched": {"PET-MAD": {"starts": 25, "forms": 6, "paths": 16}, "r²SCAN": {"forms": 4, "paths": 2, "further_tops_looked_at": 1}}, "forms": [{"form": "A", "Hf": {"neighbours_A": {"Mo": [2.75, 2.75, 2.75, 2.82, 2.82, 2.83, 2.93, 3.07, 3.08, 3.08, 3.24, 3.24, 3.24]}, "next_atom_beyond_those_A": 4.27, "Voronoi_volume_A3": 18.5, "from_the_nearest_Mo_site_A": 0.19, "Bader_charge_e": 1.23}, "emptiest_Mo_site_before_it_was_emptied": {"neighbours_A": {"Mo": [2.73, 2.73, 2.73, 2.73, 2.73, 2.73, 2.73, 2.73, 3.15, 3.15, 3.15, 3.15, 3.15, 3.15]}, "next_atom_beyond_those_A": 4.46, "Voronoi_volume_A3": 15.6}, "nearest_atom_to_that_site_now_A": 2.54, "Hf_to_that_A": 2.54, "over_the_lowest_form_eV": {"r²SCAN": 0.0}}, {"form": "B", "Hf": {"neighbours_A": {"Mo": [2.78, 2.78, 2.78, 2.78, 2.78, 2.78, 2.79, 2.79, 3.15, 3.15, 3.15, 3.15, 3.17, 3.17]}, "next_atom_beyond_those_A": 4.45, "Voronoi_volume_A3": 16.3, "from_the_nearest_Mo_site_A": 0.01, "Bader_charge_e": 1.19}, "emptiest_Mo_site_before_it_was_emptied": {"neighbours_A": {"Mo": [2.73, 2.73, 2.73, 2.73, 2.73, 2.73, 2.73, 2.73, 3.15, 3.15, 3.15, 3.15, 3.15, 3.15]}, "next_atom_beyond_those_A": 4.46, "Voronoi_volume_A3": 15.6}, "nearest_atom_to_that_site_now_A": 2.68, "Hf_to_that_A": 4.44, "over_the_lowest_form_eV": {"r²SCAN": 0.13}}], "lowest_form_over_the_lowest_state_of_Hf_here_eV": {"r²SCAN": 2.96, "PBEsol": 2.89, "RPBE": 2.65}, "main_hops": [{"hop": 1, "between_forms": ["A", "A"], "atoms_that_move_A": [["Hf", 2.34]], "Hf_at_the_top": {"neighbours_A": {"Mo": [2.74, 2.74, 2.74, 2.74, 2.74, 2.74]}, "next_atom_beyond_those_A": 3.39, "Voronoi_volume_A3": 20.3, "Bader_charge_e": 1.22}, "top_over_its_two_ends_eV": {"r²SCAN": [0.93, 0.93]}, "top_over_the_lowest_form_eV": {"r²SCAN": 0.93}}, {"hop": 2, "between_forms": ["A", "B"], "atoms_that_move_A": [["Mo", 2.66]], "Mo_at_the_top": {"neighbours_A": {"Mo": [2.64, 2.67, 2.67, 2.71, 2.72, 2.74]}, "next_atom_beyond_those_A": 3.14, "Voronoi_volume_A3": 19.3, "Bader_charge_e": 0.06}, "top_over_its_two_ends_eV": {"r²SCAN": [1.44, 1.31]}, "top_over_the_lowest_form_eV": {"r²SCAN": 1.44}}], "lowest_route_in_any_direction": {"hops_in_a_repeat": 7, "repeat_A": 2.74, "highest_hop": 2, "migration_barrier_eV": {"r²SCAN": 1.44, "PBEsol": 1.33, "RPBE": 1.28}}}, {"defect": "Hf as an interstitial, or on a site beside an interstitial Mo atom", "not_calculated": "The learned potential put this defect's forms, and any routes that it found, over 1 eV above another's."}], "at_the_interface": [{"defect": "Hf on a site", "searched": {"PET-MAD": {"starts": 29, "forms": 13}, "r²SCAN": {"forms": 1}}, "forms": [{"form": "A", "Hf": {"height_A": -1.21, "neighbours_A": {"N": [2.32]}, "next_atom_beyond_those_A": 2.89, "Voronoi_volume_A3": 18.4, "from_the_nearest_Mo_site_A": 0.07, "Bader_charge_e": 1.48}, "over_the_lowest_form_eV": {"r²SCAN": 0.0}}], "lowest_form_over_the_lowest_state_of_Hf_here_eV": {"r²SCAN": 0.0, "PBEsol": 0.0, "RPBE": 0.0}}, {"defect": "Hf in place of Mo, with one Mo vacancy", "searched": {"PET-MAD": {"starts": 197, "forms": 202, "paths": 337}, "r²SCAN": {"forms": 14, "paths": 5, "further_tops_looked_at": 17}}, "forms": [{"form": "A", "Hf": {"height_A": -1.21, "neighbours_A": {"N": [2.31]}, "next_atom_beyond_those_A": 2.89, "Voronoi_volume_A3": 18.5, "from_the_nearest_Mo_site_A": 0.08, "Bader_charge_e": 1.47}, "emptiest_Mo_site_before_it_was_emptied": {"height_A": -1.83, "neighbours_A": {"Ti": [2.56], "Mo": [2.6, 2.61, 2.61, 2.61, 2.74, 2.86, 2.86, 2.86, 2.86]}, "next_atom_beyond_those_A": 3.54, "Voronoi_volume_A3": 15.3}, "nearest_atom_to_that_site_now_A": 2.47, "Hf_to_that_A": 6.32, "over_the_lowest_form_eV": {"r²SCAN": 0.0}}, {"form": "B", "Hf": {"height_A": -1.13, "neighbours_A": {"N": [2.65, 2.66], "Ti": [2.81, 2.81], "Mo": [2.88, 2.88, 2.91, 2.91, 3.09, 3.09, 3.1, 3.1, 3.34]}, "next_atom_beyond_those_A": 3.93, "Voronoi_volume_A3": 17.6, "from_the_nearest_Mo_site_A": 1.33, "Bader_charge_e": 1.08}, "emptiest_Mo_site_before_it_was_emptied": {"height_A": -0.82, "neighbours_A": {"N": [2.04]}, "next_atom_beyond_those_A": 2.52, "Voronoi_volume_A3": 15.1}, "nearest_atom_to_that_site_now_A": 1.35, "Hf_to_that_A": 1.35, "over_the_lowest_form_eV": {"r²SCAN": 1.12}}, {"form": "C", "Hf": {"height_A": -0.95, "neighbours_A": {"N": [2.14], "Mo": [2.55, 2.69, 2.75, 2.75], "Ti": [2.91, 2.91]}, "next_atom_beyond_those_A": 3.11, "Voronoi_volume_A3": 16.5, "from_the_nearest_Mo_site_A": 0.16, "Bader_charge_e": 1.06}, "emptiest_Mo_site_before_it_was_emptied": {"height_A": -1.83, "neighbours_A": {"Ti": [2.56], "Mo": [2.6, 2.61, 2.61, 2.61, 2.74, 2.86, 2.86, 2.86, 2.86]}, "next_atom_beyond_those_A": 3.54, "Voronoi_volume_A3": 15.3}, "nearest_atom_to_that_site_now_A": 2.48, "Hf_to_that_A": 4.7, "over_the_lowest_form_eV": {"r²SCAN": 1.66}}], "lowest_form_over_the_lowest_state_of_Hf_here_eV": {"r²SCAN": 0.32, "PBEsol": 0.38, "RPBE": 0.27}, "main_hops": [{"hop": 1, "between_forms": ["one that isn't listed", "C"], "atoms_that_move_A": [["Mo", 2.98], ["Hf", 2.5], ["Mo", 1.25]], "Hf_at_the_top": {"height_A": -1.0, "neighbours_A": {"N": [2.18], "Mo": [2.54, 2.79, 2.88], "Ti": [2.87, 2.94]}, "next_atom_beyond_those_A": 2.99, "Voronoi_volume_A3": 18.8, "Bader_charge_e": 1.16}, "top_over_the_lowest_form_eV": {"r²SCAN": 2.69}}, {"hop": 2, "between_forms": ["B", "C"], "atoms_that_move_A": [["Mo", 2.73], ["Mo", 2.48], ["Hf", 1.24]], "Hf_at_the_top": {"height_A": -1.13, "neighbours_A": {"N": [2.4, 2.88], "Mo": [2.65, 2.87, 2.89, 2.93, 2.97, 3.02], "Ti": [2.78, 2.91]}, "next_atom_beyond_those_A": 3.28, "Voronoi_volume_A3": 17.5, "Bader_charge_e": 1.14}, "top_over_its_two_ends_eV": {"r²SCAN": [1.66, 1.11]}, "top_over_the_lowest_form_eV": {"r²SCAN": 2.77}}], "lowest_route_along_[010]": {"hops_in_a_repeat": 11, "repeat_A": {"[010]": 6.3, "[-100]": 6.3}, "highest_hop": 2, "migration_barrier_eV": {"r²SCAN": 2.77, "PBEsol": 2.63, "RPBE": 2.63}}, "lowest_route_along_[-100]": {"hops_in_a_repeat": 11, "repeat_A": {"[010]": 6.3, "[-100]": 6.3}, "highest_hop": 2, "migration_barrier_eV": {"r²SCAN": 2.77, "PBEsol": 2.63, "RPBE": 2.63}}}, {"defect": "Hf as an interstitial, or on a site beside an interstitial Mo atom", "not_calculated": "The learned potential put this defect's forms, and any routes that it found, over 1 eV above another's."}], "result": {"in the perfect crystal": {"carried_in_r²SCAN_by": "Hf in place of Mo, with one Mo vacancy", "activation_energy_eV": {"r²SCAN": 4.39, "PBEsol": 4.22, "RPBE": 3.94}}, "along [010]": {"carried_in_r²SCAN_by": "Hf in place of Mo, with one Mo vacancy", "activation_energy_eV": {"r²SCAN": 3.09, "PBEsol": 3.01, "RPBE": 2.9}}, "along [-100]": {"carried_in_r²SCAN_by": "Hf in place of Mo, with one Mo vacancy", "activation_energy_eV": {"r²SCAN": 3.09, "PBEsol": 3.01, "RPBE": 2.9}}, "segregation_energy_eV_negative_if_bound": {"r²SCAN": -1.22, "PBEsol": -1.2, "RPBE": -1.18}, "easiest_top_over_the_lowest_state_in_the_perfect_crystal_eV": {"r²SCAN": 1.87, "PBEsol": 1.81, "RPBE": 1.72}, "easiest_direction_less_the_perfect_crystal_eV": {"r²SCAN": -1.3, "PBEsol": -1.21, "RPBE": -1.03}, "agreement": "The methods agree on the sign. In r²SCAN, PBEsol and RPBE the activation energy is lower along the interface. They span 0.27 eV, or 21% of the largest.", "with_the_segregation_energy_counted": {"about": "That difference plus the segregation energy is the change in the activation energy of the flux of Hf, while it's dilute and in equilibrium with the perfect crystal. A strongly bound one soon fills its sites, and then gains less.", "easiest_direction_less_the_perfect_crystal_eV": {"r²SCAN": -2.53, "PBEsol": -2.42, "RPBE": -2.22}, "agreement": "The methods agree on the sign. In r²SCAN, PBEsol and RPBE that flux has a lower activation energy along the interface. They span 0.31 eV, or 12% of the largest."}, "log10_rates": {"about": "The common logarithm of (kT/h) exp(−E/kT), per second, with that activation energy as E. The prefactor is assumed, and entropies and correlation are left out, so it may be off by a few powers of ten.", "at_100_C": {"easiest direction": {"r²SCAN": -28.8, "PBEsol": -27.8, "RPBE": -26.3, "spread": 2.5}, "perfect crystal": {"r²SCAN": -46.4, "PBEsol": -44.1, "RPBE": -40.3, "spread": 6.1}}, "at_400_C": {"easiest direction": {"r²SCAN": -10.0, "PBEsol": -9.4, "RPBE": -8.6, "spread": 1.4}, "perfect crystal": {"r²SCAN": -19.7, "PBEsol": -18.4, "RPBE": -16.4, "spread": 3.3}}}}, "structures": {"of": "Hf in place of Mo, with one Mo vacancy, at the interface, relaxed in r²SCAN", "cell_A": [[6.3013, 6.3013, 0.0], [-6.3013, 6.3013, 0.0], [-0.3913, -0.3913, 23.6406]], "interface_at_z_A": 11.82, "symbols": "Ti N Ti N Ti N Ti N Ti N Ti N Ti N Ti N Ti N Mo Mo Mo Mo Mo Mo Mo Mo Ti N Ti N Ti N Ti N Ti N Ti N Ti N Ti N Ti N Ti N Ti N Ti N Ti N Ti N Ti N Ti N Ti N Ti N Ti N Ti N Ti N Ti N Ti N Ti N Ti N Ti N Ti N Mo Mo Mo Mo Mo Mo Mo Mo Mo Mo Mo Mo Mo Mo Mo Mo Mo Mo Mo Mo Mo Mo Mo Mo Mo Mo Mo Mo Mo Mo Mo Mo Mo Mo Mo Mo Mo Mo Mo Mo Mo Mo Mo Mo Mo Mo Mo Mo Mo Mo Mo Mo Mo Mo Mo Mo Mo Mo Mo Mo Mo Mo Mo Mo Hf", "lowest_form_A": [[6.43, -4.07, 19.22], [6.33, -6.25, 19.46], [2.11, 0.07, 19.35], [2.19, -2.01, 19.34], [4.27, -2.09, 19.35], [4.25, -4.17, 19.46], [10.57, 0.07, 19.35], [10.54, -2.02, 19.36], [6.41, 4.2, 19.25], [6.34, 2.15, 19.35], [8.4, 2.21, 19.25], [8.48, 0.04, 19.36], [8.42, -2.08, 19.26], [2.19, 2.15, 19.35], [4.27, 2.18, 19.27], [4.27, 0.07, 19.15], [6.38, 0.07, 19.27], [6.35, -2.0, 19.35], [5.86, 5.15, 21.56], [5.78, -4.72, 21.58], [9.35, 1.66, 21.56], [2.71, -1.48, 21.5], [2.71, 1.81, 21.5], [9.28, -1.22, 21.51], [6.01, -1.49, 21.5], [6.02, 1.83, 21.51], [6.36, 2.16, 12.84], [4.24, 2.16, 12.74], [4.32, 4.2, 12.98], [8.47, -2.03, 13.03], [8.4, 0.12, 12.98], [6.36, 0.04, 12.75], [4.32, 0.12, 12.97], [2.16, 0.05, 13.02], [8.42, -4.14, 13.0], [6.36, -4.14, 12.92], [6.36, -2.08, 13.0], [4.25, -2.03, 13.02], [2.09, -2.11, 12.98], [6.36, 4.28, 12.76], [6.36, -6.2, 13.0], [10.55, 0.05, 13.04], [4.3, -4.14, 13.0], [8.48, 2.16, 12.76], [4.27, 2.16, 15.02], [2.17, 2.16, 15.08], [8.46, -2.04, 15.06], [6.36, -2.03, 15.08], [6.36, 0.07, 15.02], [4.26, 0.06, 15.03], [2.16, 0.05, 15.04], [0.06, 0.05, 15.09], [6.36, -4.14, 15.11], [4.25, -4.14, 15.09], [4.25, -2.04, 15.04], [2.16, -2.04, 15.06], [6.36, 4.25, 15.04], [10.56, -2.04, 15.06], [10.56, 0.06, 15.06], [8.46, 0.06, 15.06], [8.45, 2.16, 15.04], [6.36, 2.16, 14.96], [2.18, 2.14, 17.2], [6.36, -4.14, 17.19], [6.34, -2.02, 17.2], [4.26, -2.05, 17.2], [4.25, 0.05, 17.19], [2.15, 0.06, 17.2], [6.34, -6.24, 17.25], [10.56, 0.06, 17.22], [4.25, -4.16, 17.25], [8.46, 2.16, 17.17], [2.17, -2.02, 17.19], [6.36, 4.26, 17.17], [10.56, -2.01, 17.21], [8.46, -2.04, 17.18], [8.49, 0.06, 17.21], [6.36, 0.06, 17.17], [6.35, 2.15, 17.15], [4.26, 2.17, 17.17], [4.39, -2.93, 23.03], [7.54, -2.96, 22.99], [1.26, 0.19, 23.03], [4.39, 0.19, 22.95], [7.52, 0.2, 22.99], [10.68, 0.19, 23.18], [4.39, 3.32, 22.99], [7.53, 3.33, 23.0], [6.36, -0.98, 0.98], [9.5, -1.0, 0.99], [3.22, 2.16, 0.98], [6.35, 2.15, 0.99], [9.49, 2.17, 1.0], [6.37, -4.13, 1.0], [6.36, 5.29, 1.0], [3.21, -0.99, 0.99], [7.92, 0.58, 2.54], [11.08, 0.58, 2.58], [4.78, 3.73, 2.54], [7.93, 3.73, 2.54], [4.78, -2.56, 2.53], [7.93, -2.57, 2.52], [1.64, 0.58, 2.53], [4.78, 0.58, 2.52], [6.36, 5.3, 4.15], [3.21, -0.99, 4.17], [9.5, 2.16, 4.15], [6.36, -4.14, 4.13], [3.21, 2.16, 4.14], [6.36, 2.16, 4.17], [6.36, -0.98, 4.14], [9.51, -1.0, 4.17], [1.64, 0.57, 5.67], [4.78, 0.59, 5.72], [4.77, -2.56, 5.67], [7.94, -2.56, 5.67], [4.78, 3.73, 5.72], [7.93, 3.73, 5.72], [7.93, 0.59, 5.72], [11.07, 0.57, 5.69], [3.26, 2.16, 7.29], [6.36, 2.16, 7.34], [6.36, -0.94, 7.3], [9.51, -0.99, 7.35], [6.36, 5.26, 7.3], [3.21, -0.99, 7.35], [9.46, 2.16, 7.3], [6.36, -4.14, 7.22], [4.77, 3.74, 8.93], [7.94, 3.74, 8.93], [7.94, 0.57, 8.93], [11.13, 0.63, 8.7], [1.58, 0.64, 8.69], [4.77, 0.57, 8.93], [4.84, -2.62, 8.69], [7.88, -2.62, 8.69], [6.36, 4.97, 10.6], [4.12, -1.91, 11.0], [9.17, 2.16, 10.6], [3.54, 2.16, 10.6], [6.36, -0.65, 10.6], [10.43, -0.08, 11.01], [2.28, -0.08, 11.0], [8.59, -1.9, 11.0], [6.36, -4.14, 10.62]], "top_of_the_easiest_route_A": [[6.43, -4.07, 19.22], [6.33, -6.25, 19.46], [2.11, 0.07, 19.35], [2.19, -2.01, 19.34], [4.27, -2.09, 19.35], [4.25, -4.17, 19.46], [10.57, 0.07, 19.35], [10.54, -2.02, 19.36], [6.41, 4.2, 19.25], [6.34, 2.15, 19.35], [8.4, 2.21, 19.25], [8.48, 0.04, 19.36], [8.42, -2.08, 19.26], [2.19, 2.15, 19.35], [4.27, 2.18, 19.27], [4.27, 0.07, 19.15], [6.38, 0.07, 19.27], [6.35, -2.0, 19.35], [5.86, 5.15, 21.56], [5.78, -4.72, 21.58], [9.35, 1.66, 21.56], [2.71, -1.48, 21.5], [2.71, 1.81, 21.5], [9.28, -1.22, 21.51], [6.01, -1.49, 21.5], [6.02, 1.83, 21.51], [6.37, 2.05, 12.92], [6.37, 0.01, 12.79], [8.43, 0.09, 13.03], [8.54, -2.01, 12.9], [4.34, 4.18, 13.0], [4.24, 2.12, 12.83], [4.28, 0.09, 12.96], [4.29, -2.09, 13.01], [6.44, -2.06, 12.95], [6.41, -4.14, 12.88], [8.46, -4.12, 12.93], [2.18, 0.02, 13.0], [2.14, -2.17, 13.0], [8.53, 2.09, 12.85], [4.36, -4.24, 12.92], [10.65, -0.02, 12.78], [6.45, -6.28, 13.01], [6.4, 4.17, 13.02], [6.38, 0.04, 15.02], [6.39, -2.06, 15.05], [8.5, -2.05, 15.05], [2.19, 2.14, 15.04], [4.27, 2.14, 15.03], [4.28, 0.03, 15.03], [4.29, -2.08, 15.02], [4.29, -4.18, 15.05], [6.39, -4.15, 15.08], [0.08, 0.03, 15.09], [2.18, 0.03, 15.04], [2.19, -2.07, 15.08], [8.5, 2.13, 15.06], [8.49, 0.04, 15.07], [10.6, 0.03, 15.04], [10.59, -2.07, 15.06], [6.39, 4.2, 15.08], [6.38, 2.12, 15.04], [6.36, -2.04, 17.19], [6.37, -4.15, 17.17], [2.18, 2.13, 17.19], [2.16, 0.05, 17.2], [4.26, 0.04, 17.19], [4.27, -2.07, 17.2], [4.27, -4.18, 17.24], [10.58, 0.05, 17.21], [6.35, -6.25, 17.24], [6.37, 4.25, 17.19], [2.2, -2.04, 17.2], [8.48, 2.15, 17.18], [8.5, 0.05, 17.18], [8.47, -2.05, 17.18], [10.57, -2.02, 17.2], [4.27, 2.15, 17.18], [6.36, 2.13, 17.18], [6.38, 0.05, 17.17], [1.24, 0.21, 23.04], [7.52, -2.94, 23.0], [4.37, -2.92, 23.03], [4.36, 0.21, 22.95], [4.37, 3.34, 23.0], [10.66, 0.2, 23.18], [7.5, 0.22, 22.99], [7.51, 3.36, 23.01], [3.17, 2.2, 0.99], [9.45, -0.96, 0.99], [6.31, -0.94, 0.98], [6.3, 2.19, 0.98], [6.32, 5.33, 1.01], [6.32, -4.09, 1.0], [9.45, 2.21, 1.0], [3.17, -0.95, 0.99], [4.72, 3.78, 2.54], [11.02, 0.64, 2.59], [7.86, 0.64, 2.53], [7.87, 3.79, 2.55], [1.58, 0.63, 2.55], [7.87, -2.51, 2.54], [4.72, -2.5, 2.54], [4.72, 0.64, 2.52], [9.42, 2.23, 4.14], [3.13, -0.92, 4.15], [6.27, 5.38, 4.16], [6.28, -4.07, 4.14], [6.27, -0.91, 4.14], [6.27, 2.23, 4.16], [3.13, 2.23, 4.15], [9.42, -0.92, 4.15], [4.68, -2.47, 5.68], [4.68, 0.67, 5.73], [1.54, 0.66, 5.71], [7.84, -2.48, 5.69], [7.83, 0.67, 5.7], [7.83, 3.83, 5.72], [4.68, 3.82, 5.71], [10.97, 0.66, 5.71], [6.26, -0.85, 7.3], [6.22, 2.29, 7.34], [3.12, 2.25, 7.32], [9.36, -0.9, 7.31], [9.33, 2.27, 7.26], [3.1, -0.88, 7.33], [6.22, 5.44, 7.32], [6.26, -4.03, 7.24], [7.73, 0.72, 8.87], [7.92, 3.97, 8.92], [4.69, 3.83, 8.86], [10.78, 0.81, 8.78], [4.8, -2.58, 8.73], [4.62, 0.61, 8.96], [1.39, 0.8, 8.79], [7.77, -2.53, 8.79], [9.0, 2.16, 10.6], [2.16, -0.2, 10.95], [5.47, 6.09, 10.69], [6.4, -3.9, 10.6], [6.28, -0.48, 10.62], [6.43, 3.79, 10.9], [3.63, 2.19, 10.63], [4.11, -1.92, 11.01], [9.1, -1.26, 10.69]]}, "run_times": ["search for forms and paths on the learned potential PET-MAD, 18 runs (127 to 146 atoms): 2 to 3,413 s each on 8 vCPUs (AMD EPYC, AMD EPYC 9755, Intel Xeon).", "search for forms and paths on the learned potential PET-MAD, 3 runs (145 to 147 atoms): 25 to 4,904 s each on 16 vCPUs (AMD EPYC 9755, Intel Xeon).", "force constants on the learned potential PET-MAD, from which DFT's optimiser starts, 8 runs (145 to 146 atoms): 33 to 184 s each on 8 vCPUs (AMD EPYC, AMD EPYC 9755, Intel Xeon).", "r²SCAN relaxations of forms, paths and saddles in the DFT code, 12 runs (145 to 146 atoms): 12 to 290 s each on one H100.", "r²SCAN single point, with a search for lower electronic states, in the DFT code, 11 runs (127 to 146 atoms): 35 to 54 s each on one H100.", "PBEsol stresses of the perfect crystal, for its lattice, in the DFT code (1 atoms): 5 s on 16 vCPUs (AMD EPYC).", "PBEsol single point, with a search for lower electronic states, in the DFT code, 6 runs (127 to 146 atoms): 26 to 30 s each on one H100.", "RPBE stresses of the perfect crystal, for its lattice, in the DFT code (1 atoms): 4 s on 16 vCPUs (AMD EPYC).", "RPBE single point, with a search for lower electronic states, in the DFT code, 6 runs (127 to 146 atoms): 18 to 28 s each on one H100.", "r²SCAN single point, with a search for lower electronic states, in the DFT code (146 atoms): 46 s on one H200.", "PBEsol single point, with a search for lower electronic states, in the DFT code (146 atoms): 37 s on one H200.", "RPBE single point, with a search for lower electronic states, in the DFT code (146 atoms): 33 s on one H200.", "r²SCAN relaxations of forms, paths and saddles in the DFT code, 4 runs (127 to 128 atoms): 708 to 1,714 s each on 8 vCPUs (AMD EPYC 9755).", "r²SCAN relaxations of forms, paths and saddles in the DFT code, in which at least one calculation stopped for want of memory, 2 runs: 975 to 1,229 s each on 8 vCPUs (AMD EPYC 9755).", "r²SCAN relaxations of forms, paths and saddles in the DFT code, 2 runs (127 atoms): 698 to 820 s each on 16 vCPUs (Intel Xeon 6975P-C).", "r²SCAN single point, with a search for lower electronic states, in the DFT code (128 atoms): 387 s on 16 vCPUs (AMD EPYC).", "PBEsol single point, with a search for lower electronic states, in the DFT code (128 atoms): 217 s on 16 vCPUs (AMD EPYC).", "RPBE single point, with a search for lower electronic states, in the DFT code (128 atoms): 160 s on 16 vCPUs (AMD EPYC)."]}